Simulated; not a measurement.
{"formula": "CeRh2As2", "space_group": "P4/nmm", "property": "orbital make-up of the electronic states", "method": {"name": "r²SCAN, with Löwdin's projections of the states", "program": "our DFT code", "known_error": "In our tests on 61 crystals, our DFT code and VASP agreed within 0.05 eV on a centre and 1 point on a share nine times in ten, but another choice of orbitals often changes a share by 10 to 60% of itself, and typically moves a centre by 0.1 eV, or by 0.3 for an early metal's d and 0.7 for a metal's p."}, "notes": ["Our DFT code projects the states on free atoms' orbitals, made orthogonal by Löwdin's method, and our own script averages over energy, so counts and shares are approximate.", "A shell's centre is the mean energy of the middle 80% of its filled states, over all its element's atoms, and its marks are the means around their 10% and 90% points. Its count includes its share of the bonds, so a formally empty shell has one too.", "Energies are from the Fermi level, and states are counted down to −12 eV, or −17 for Ce 5d, As 4s and As 4p. A shell may have gaps between its marks, so its centre is a mean and needn't be a level. Weight in a distant band can pull a mark far out, and the centre too.", "Densities of states are of both spins, and are converged to about 5%, except beside narrow peaks and in dips. Those at the Fermi level are averaged over about 0.1 eV, so beside a steep edge they take in its tail.", "The rest of the states lies in shells that aren't named, such as most elements' outer s, or in no orbital, as between the atoms. Most metals' empty p shells aren't projected on, so their neighbours' counts and shares take in part of that weight.", "The d shell of Ce is wide enough to take in part of the neighbours' states, so its weight in the filled states and at the Fermi level can be too high.", "These states are calculated without spin–orbit coupling, which would split Ce 4f.", "The remaining notes are on the crystal's structure and ground state.", "r²SCAN leaves the 4f electron of trivalent Ce at the Fermi level, which can make an insulator a metal. A partly filled 4f shell has several states in r²SCAN, and a calculation can end in one that is up to 0.1 eV per atom above the lowest.", "r²SCAN can give a metal moments that are too large, or that the real one lacks, and can choose the wrong order."], "structure": {"origin_choice": 2, "cell": {"a": 4.324, "c": 9.763}, "sites": [["Ce", "2c", 0.25, 0.25, 0.2555], ["Rh", "2a", 0.75, 0.25, 0], ["Rh", "2c", 0.25, 0.25, 0.6166], ["As", "2b", 0.75, 0.25, 0.5], ["As", "2c", 0.25, 0.25, 0.8657]], "relaxed_in": "r²SCAN", "starting_structure": "a calculated one from the Materials Project"}, "values": {"filled_shells": {"Ce 5d": {"electrons_per_atom": 2.2, "centre_eV": -2.82, "lower_mark_eV": null, "upper_mark_eV": -0.5}, "Ce 4f": {"electrons_per_atom": 1.2, "centre_eV": -0.51, "lower_mark_eV": -2.2, "upper_mark_eV": -0.1}, "Rh 4d": {"electrons_per_atom": 8.3, "centre_eV": -3.01, "lower_mark_eV": -5.3, "upper_mark_eV": -1.2}, "As 4s": {"electrons_per_atom": 1.5, "centre_eV": -12.0, "lower_mark_eV": -12.9, "upper_mark_eV": -7.3}, "As 4p": {"electrons_per_atom": 3.4, "centre_eV": -4.32, "lower_mark_eV": -6.2, "upper_mark_eV": -1.1}}, "states_at_the_fermi_level_per_eV_per_atom": 0.61, "mean_states_per_eV_per_atom_in_ranges_from_the_fermi_level": {"−1.5 to 0 eV": 0.69, "−0.3 to 0 eV": 0.76, "0 to 0.3 eV": 0.64, "0 to 1.5 eV": 1.72}, "shares_at_the_fermi_level_percent": {"Ce 4f": 32, "Rh 4d": 32, "As 4p": 17, "Ce 5d": 12, "As 4s": 2, "the rest": 4}, "states_at_the_fermi_level_per_eV_per_atom_of_its_element": {"Ce 5d": 0.37, "Ce 4f": 0.98, "Rh 4d": 0.49, "As 4s": 0.031, "As 4p": 0.26}}, "ground_state": {"method": "r²SCAN", "program": "our DFT code", "energy_above_hull_meV_per_atom": 0, "magnetic_order": "ferrimagnetic"}, "notes_on_the_results": {"notes": ["Part of Ce 5d lies far down, among the s bands, which pull its lower mark down to −8.9 eV, so that isn't given as a value.", "Within 1.5 eV of the Fermi level the density of states, per eV and atom and averaged over about 0.1 eV, is highest (4.75) at +1.40 eV. Within 1.5 eV of the Fermi level it is lowest (0.52) at −0.70 eV."]}, "run_times": {"this_property": ["Our DFT code, r²SCAN single point with density of states (10 atoms, 256 k-points, 1,575-point k-mesh for the density of states, spin-polarised): 1.7 min on 16 vCPUs (AMD EPYC)."]}}